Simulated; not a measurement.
{"step": "Ru(C6H6)(chd)* → Ru(chd)* + C6H6*", "covered_by": "Ru*, 36 in the cell, or 22.3 a nm²", "abbreviations": {"chd": "1,3-cyclohexadiene, C6H8", "C6H6": "benzene, C6H6"}, "face": "RuAl(100)", "about": "Part of a network of reactions for the thermal atomic layer deposition of RuAl on itself. The slab was cut from the crystal at rev-vdW-DF2's lattice (a = 2.993 Å), and is 8.8 Å thick, with its lowest 57% of atoms held and Al outermost. In rev-vdW-DF2 it had the lowest surface energy of 8 endings of 5 low-index faces that aren't polar, each in its smallest cell, at chemical potentials midway between those of the film's equilibria with its two neighbouring solids. In rev-vdW-DF2's tests of this slab with Cl, CO and an adatom, a finer k-mesh than the energies' moved an energy of adsorption by up to 0.02 eV (0.9%), a wider cell (where the site was the same) by 0.02 eV (0.9%), and more held layers by 0.02 eV (1.2%), where the percentages are of those energies' mean size.", "method": "Plane-wave PAW DFT in our DFT code. rev-vdW-DF2 made the structures and vibrations, from starts that learned potentials proposed, and r²SCAN+rVV10, optB88-vdW and RPBE are single points on those structures. optB88-vdW is close kin to rev-vdW-DF2, so their agreement shows little. RPBE has no dispersion, so it binds large fragments too weakly, to the slab and to each other. A star marks what is adsorbed. Energies are electronic, with no zero-point energy unless they say so. PET-MAD ran with D3 dispersion. The slab is Al72Ru54, with its lowest 72 atoms held, in a cell of 1.61 nm² by 30 Å, with a dipole correction. Its k-mesh is 2×2 shifted for structures and 3×3 for energies, which are extrapolated from a Gaussian smearing of 0.2 eV. Each energy had a search for lower electronic states. rev-vdW-DF2's also tested for a magnet, and the other methods have spin only where it found one. In a bond or a structure the slab's atoms are marked (s) and the layer's (l), and z is from the slab's highest atom under the layer alone. Atoms count as bonded within 1.22 times the sum of their covalent radii plus 0.1 Å, and hollows of different stacking aren't told apart. Wavenumbers are with the slab held still, so by the reduced mass the stretch of a bond to one of its atoms is too low, by up to about half where that atom is much the lighter. The layer is held still too, so the stretch of a heavy atom's bond to one of its light atoms can be several times too low. The layer serves as the surface. Its atoms stay near their places in the lowest arrangement found in which all touch the slab, and none of the slab's moves by over about 1.8 Å. Each energy is taken against that layer alone. Whatever the equation names is added to the whole layer. Whether such a layer would form, or last at a process's temperature, isn't tested here. Each reactant and product is at its lowest found, in a cell of its own with the whole layer. But Ru(C6H6)(chd)* was sought by landing the free molecule, so a lower form may lie behind a barrier. A path may pass through such a form, and the values still count from the given one.", "the_layer_alone_in_rev-vdW-DF2": {"copies_by_their_bonds": {"Ru to 4 Al and 1 Ru": 18, "Ru to 1 Al": 10, "no bond to the slab": 8}, "contacts_of_bonding_length_between_copies": {"Ru–Ru": 124}}, "search": "The learned potential PET-MAD began 32 scans, and refined the lowest. Another search began from a low pose of Ru(C6H6)(chd)* that DFT had relaxed. DFT tried only the lowest few paths, and a lower one may exist. Moves between sites are taken to be faster than the step.", "known_errors": ["Against 15 barriers of small molecules on Ru, Rh, Ir and NiAl, derived from measurements (three are those of functionals that match molecular beams, one of them RPBE), the mean absolute error was 0.41 eV (46% of the mean size) in rev-vdW-DF2, 0.50 (55%) in r²SCAN+rVV10, 0.35 (39%) in optB88-vdW and 0.16 (18%) in RPBE. On average rev-vdW-DF2 put the 7 from the gas 0.56 eV (77%) too low, the 5 splittings on the surface 0.29 eV (31%) too low and the 3 recombinations 0.28 eV (22%) too high. In rev-vdW-DF2, 29 differences between them of over 0.2 eV (0.87 on average) were 58% off, and 86% had the right sign. So rev-vdW-DF2 missed our pass mark (0.2 eV and 25%, with differences under 50% off and 85% right in sign). RPBE met it. Trends between faces are barely tested. No measured case had a halogen, a precursor or a large ligand, or was on Mo or a silicide.", "In all 26 whole reactions that were checked against tabulated enthalpies (of metal halides, carbonyls and RuO₄), all four methods put the way from the gaseous precursor to the film too far uphill, by a mean 1.6 to 1.9 eV a molecule (47% to 57% of the mean size). Their spread doesn't show this error, and how it's shared among the steps is unknown.", "That check is of clean faces. Among spectators only two values were checked, water's binding among O on Ru and CO's barrier to burning among O on Rh (with 0.44 of a layer, against the measured 0.5), and the mean absolute error was 0.18 eV (20% of the mean size) in rev-vdW-DF2, 0.33 (37%) in r²SCAN+rVV10, 0.18 (21%) in optB88-vdW and 0.27 (30%) in RPBE. These are too few for a pass.", "A lower arrangement may exist. A fragment that is no step's reactant has seldom had such a start.", "Of 161 random states and tops on covered faces, a search twice as long from another seed found one lower by over 0.1 eV for 29 (18%), by 1.12 eV at most, and only a higher one for 25. It found one for 1 of the 2 that had none.", "In 14 random cases with no spin in the narrower cells, VASP's r²SCAN+rVV10 gave the saddles' heights over their two ends within 0.008 eV of this program's on average (1.0% of their mean size), and 0.04 eV at worst."], "outcome": "The top is a saddle that was converged on DFT's forces, with a negative curvature along its mode. DFT relaxations from its two sides gave the structures before and after it. Those could stop at 0.05 eV/Å, so either may be a shelf and no true minimum. The Ru–C distance is already 2.82 Å in the minimum before this saddle, which is past what counts as a bond. ", "top_above_the_reactants_eV": {"covered": {"rev-vdW-DF2": 0.18, "r²SCAN+rVV10": 0.25, "optB88-vdW": 0.04, "RPBE": 0.07, "range": "0.21 eV, 156% of their mean size (0.21 eV without RPBE)"}}, "top_above_the_free_molecule_eV": {"covered": {"rev-vdW-DF2": -6.68, "r²SCAN+rVV10": -6.69, "optB88-vdW": -6.6, "RPBE": -3.8, "range": "2.89 eV, 49% of their mean size (0.09 eV without RPBE)", "signs": "agree"}}, "rates": {"about": "By transition-state theory, at kT/h over the highest in free energy of the top and the two sides, with no tunnelling, diffusion or count of equivalent paths. Where two fragments meet, a constant is per site, and is to be multiplied by both coverages. The adsorbate's atoms vibrate harmonically on a rigid slab, with imaginary modes and those under 50 cm⁻¹ raised to that, which understates the entropy of what is loosely bound. They leave out the layer's own vibrations and the entropy of its arrangements. The products apart have no energy here, so no rise to them is counted.", "°C": [200, 300, 400], "forward": {"rev-vdW-DF2_zero_point_change_to_the_top_eV": 0.05, "rev-vdW-DF2_prefactor_over_the_top_at_300_°C_per_s": "3.6e+12", "log10_rate_constant_per_s": {"rev-vdW-DF2": [10.1, 10.6, 10.9], "r²SCAN+rVV10": [9.4, 9.9, 10.3], "optB88-vdW": [11.6, 11.8, 11.9], "RPBE": [11.3, 11.5, 11.7], "range": [2.2, 1.9, 1.6], "range_without_RPBE": [2.2, 1.9, 1.6]}}, "from_the_gas": {"about": "Of an ideal gas that is trapped at every collision, and then either leaves or takes this step, on 15 sites a nm².", "collisions_per_site_and_s_at_10_Pa": [5000.0, 4600.0, 4200.0], "log10_chance_per_collision": {"rev-vdW-DF2": [0.0, 0.0, 0.0], "r²SCAN+rVV10": [0.0, 0.0, 0.0], "optB88-vdW": [0.0, 0.0, 0.0], "RPBE": [0.0, 0.0, 0.0], "range": [0.0, 0.0, 0.0], "range_without_RPBE": [0.0, 0.0, 0.0]}}}, "in_rev-vdW-DF2": {"apart": {"Ru(C6H6)(chd)*": "Ru to 5 Ru; C to 1 Ru (×9); H to 1 Ru; C to 2 Ru"}, "along_the_path": {"before": {"eV_against_the_top_on_the_structures_mesh": 0.0, "parting_Ru1–C22_Å": 2.82, "bonded": "Ru to 4 Ru; C to 1 Ru (×8); C to 2 Ru"}, "top": {"eV_against_the_top_on_the_structures_mesh": 0.0, "parting_Ru1–C22_Å": 3.02, "bonded": "Ru to 2 Ru; C to 1 Ru (×8); C to 2 Ru"}, "after": {"eV_against_the_top_on_the_structures_mesh": -0.99, "parting_Ru1–C22_Å": 4.28, "bonded": "Ru to 5 Ru; C to 1 Ru (×7); C to 2 Ru (×2)"}}, "at_the_top": {"bonds_to_the_slab_Å": {"Ru1–Ru(l)": [2.24, 2.38], "C2–Ru(l)": [2.26], "C4–Ru(l)": [2.18], "C14–Ru(l)": [2.16], "C16–Ru(l)": [2.47, 2.51], "C18–Ru(l)": [2.14], "C20–Ru(l)": [2.19], "C22–Ru(l)": [2.53], "C24–Ru(l)": [2.2], "C26–Ru(l)": [2.13]}, "own_bonds_Å": {"C2–C4": 1.44, "Ru1–C6": 2.12, "C4–C6": 1.49, "C6–C8": 1.54, "C8–C11": 1.54, "C2–C14": 1.46, "C11–C14": 1.54, "C16–C18": 1.44, "C18–C20": 1.47, "C20–C22": 1.44, "C22–C24": 1.44, "C16–C26": 1.44, "C24–C26": 1.47}, "bader_charge_e": -0.75, "bader_charges_e": {"Ru1": 0.18, "C2": -0.13, "C4": -0.13, "C6": -0.15, "C8": 0.04, "C11": 0.03, "C14": -0.14, "C16": -0.12, "C18": -0.12, "C20": -0.12, "C22": -0.11, "C24": -0.11, "C26": -0.12}, "work_function_eV": {"the_layer_alone": 5.03, "with_it": 4.08}, "moment_of_the_cell_μB": {"the_layer_alone": 4.89, "with_it": 0.11}, "wavenumbers_cm-1": "20 75 93 107 111 120 143 176 194 206 229 285 301 316 369 390 396 468 498 502 529 536 546 553 612 679 739 744 755 764 782 791 816 836 848 863 866 869 879 895 903 927 954 978 1005 1035 1068 1079 1094 1113 1118 1159 1170 1249 1269 1272 1281 1300 1318 1330 1350 1356 1366 1374 1386 1411 1414 2793 2815 2881 2926 2941 2953 2961 2963 2979 3020 3022 3031 3037 3083", "sum_of_the_atoms_moments_without_their_signs_μB": {"about": "Some moments are opposed, so a change in the cell's moment may be one of their order.", "the_layer_alone": 4.9, "with_it": 2.3}}}, "notes": ["Ru(C6H6)(chd)* is bound differently on the clean face (no bond to the slab), so the two faces' values are of unlike states.", "The clean face's top is no saddle.", "The two faces' tops are bound in unlike ways, so their difference includes a change of path."], "doubts": ["Some of these results are doubtful; see the notes after them."], "notes_on_the_results": {"doubts": ["Ru(C6H6)(chd)* moves distant atoms of the slab or the layer by up to 0.56 Å, so its energy may include a change of the face itself.", "Ru(C6H6)(chd)* has a moment in r²SCAN+rVV10 that differs from rev-vdW-DF2's by over 2 μB, so that energy may include the slab's own magnetism.", "Ru(C6H6)(chd)* has a ring that lies on the surface, and holds its Ru by only one carbon, so it's well on the way to splitting.", "On PET-MAD 16 of 112 starts of Ru(C6H6)(chd)* broke up, so it may split as it lands. Its state is only the lowest that stayed whole.", "On a rigid slab the saddle has no imaginary mode, so its lowest one is left out of the rates.", "The top had the program's warning on its electronic state: changed order, unconfirmed state.", "The layer alone has a moment in r²SCAN+rVV10 and RPBE that differs from rev-vdW-DF2's by over 2 μB, so that energy may include the slab's own magnetism."]}, "run_times": ["a search for a fragment's layers with the learned potential PET-MAD (164 atoms): 3,886 s on 16 vCPUs (AMD EPYC).", "anneals by molecular dynamics, and relaxations with a learned potential, and not DFT (162 atoms): 92 s on one shared H100.", "relaxations with a learned potential, and not DFT (162 atoms): 1 s on one shared H100.", "rev-vdW-DF2 relaxation of a slab in our DFT code, 3 runs (162 atoms): 983 to 1,100 s each on 16 vCPUs (AMD EPYC, Intel Xeon).", "rev-vdW-DF2 single point on a slab in our DFT code, with a search for lower electronic states, 3 runs (162 to 189 atoms): 1,925 to 6,547 s each on 32 vCPUs (Intel Xeon).", "a search for a fragment's poses with the learned potential PET-MAD (189 atoms): 1,897 s on 16 vCPUs (AMD EPYC).", "a search for a step's saddles with the learned potential PET-MAD, 2 runs (189 atoms): 3,866 to 5,206 s each on 16 vCPUs (AMD EPYC, Intel Xeon).", "rev-vdW-DF2 search for a saddle and its ends in our DFT code, with the learned potential PET-MAD choosing the steps, 3 runs (189 atoms): 4,061 to 8,279 s each on 16 vCPUs (AMD EPYC, Intel Xeon).", "r²SCAN+rVV10 single point on a slab in our DFT code, with a search for lower electronic states, 2 runs (162 to 189 atoms): 793 to 4,215 s each on 32 vCPUs (AMD EPYC, Intel Xeon).", "optB88-vdW single point on a slab in our DFT code, with a search for lower electronic states, 2 runs (162 to 189 atoms): 394 to 685 s each on 32 vCPUs (AMD EPYC, Intel Xeon).", "RPBE single point on a slab in our DFT code, with a search for lower electronic states, 2 runs (162 to 189 atoms): 288 to 636 s each on 32 vCPUs (AMD EPYC, Intel Xeon).", "rev-vdW-DF2 single point on a slab in our DFT code, with a search for lower electronic states (162 atoms): 804 s on 16 vCPUs (Intel Xeon).", "rev-vdW-DF2 force constants of an adsorbate by finite differences in our DFT code, 5 runs (189 atoms): 3,924 to 11,464 s each on 16 vCPUs (Intel Xeon)."]}